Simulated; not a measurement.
{"formula": "Ba3ZnGa3", "space_group": "C2/m", "property": "magnetic ground state among collinear orders", "method": {"name": "r²SCAN", "program": "dft", "known_error": "On metals with no moment on V to Ni or in an f shell in our tests, it told rightly whether a magnet has a net moment or is an antiferromagnet in 4 of 7, gave moments to 7 of 18 that have no magnetic order, and made weak magnets' moments several times too large. Its competing phases and elements may have used any of our builds. Put on one zero, their energies agreed within 0.13 meV per atom in nine of ten, but about one magnetic run in fifty ended in another state."}, "notes": ["The moments are spins alone, and a site's is that within a sphere whose radius is about 0.4 of its atom's shortest bond.", "A label such as Ga2 counts that element's sites, in the structure's order."], "caution": "Some of these results are doubtful; see the notes after them.", "structure": {"cell": {"a": 13.016, "b": 4.464, "c": 16.196, "beta": 109.13}, "sites": [["Ba", "4i", 0.0137, 0, 0.3889], ["Ba", "4i", 0.1133, 0, 0.9242], ["Ba", "4i", 0.2393, 0, 0.2333], ["Zn", "4i", 0.2903, 0, 0.6159], ["Ga", "4i", 0.3056, 0, 0.4625], ["Ga", "4i", 0.4113, 0, 0.9226], ["Ga", "4i", 0.4622, 0, 0.771]], "relaxed_in": "r²SCAN", "starting_structure": "a calculated one from the Alexandria database"}, "values": {"magnetic_order": "antiferromagnetic", "kind_of_order_is_decided_in_this_method": true, "net_moment_μB_per_formula_unit": 0.0, "site_moments_μB": {"Ga2": [0.13, -0.13], "Ga3": [0.12, -0.12]}, "list_of_orders": [{"order": "the ground state's order", "energy_meV_per_magnetic_atom": -28}, {"order": "no moments", "energy_meV_per_magnetic_atom": 0}]}, "ground_state": {"method": "r²SCAN", "program": "dft", "energy_above_hull_meV_per_atom": 53}, "notes_on_the_results": {"notes": ["By their coarse meshes of k-points, the list's energies can be several meV off.", "Spins are opposed in all of the Ga2–Ga3 pairs at 2.74 Å and in all of the Ga2–Ga2 pairs at 2.80 Å. Only some starts reach its moments, and DFT often gives such a metal moments that the real one lacks, so this one's may not be real.", "This is the lowest state found from seven collinear starts. The list's distances and energies, per magnetic atom, are from rougher runs with fewer k-points, on the structure relaxed from parallel spins. With the two compared states relaxed and with the full k-points, this state lies 32 meV per magnetic atom below the state without moments. The list leaves out further states, from −14.5 up. The atoms that count as magnetic here are 2/3 of the Ga."]}}